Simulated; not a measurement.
{"formula": "K4SrPu3O12", "space_group": "Im-3m", "property": "relaxed structure and formation energy", "method": {"name": "r²SCAN", "program": "dft", "known_error": "On compounds of Pa to Cm in our tests, with or without rVV10, it missed over 50 measured formation enthalpies by 0.07 to 0.08 eV per atom and 147 volumes by 2.2% on average."}, "notes": ["A learned potential took the relaxation's first steps, and DFT finished it. No distortion of lower symmetry was looked for, except any that an order of spins or orbitals brings, so the crystal may be unstable against one.", "The values with spin–orbit coupling rest on a further run, with no atom moved and the spins started along c. All the others leave it out. With Pa to Cm we haven't tested the coupling's effect on the formation energy against measurement, and it can differ much between functionals and between programs.", "The hull is built from a list of measured and predicted phases of these elements, in the same method. Most of those were relaxed by a learned potential and then loosely by DFT, which in a few left the potential's cell as it was.", "In our tests the cohesive energies of Th to Cm missed by up to 1 eV per atom.", "The density takes Pu's mass number as 244.", "A label such as O1 counts that element's sites, in the structure's order.", "The formation energy is relative to bcc K, fcc Sr (ferromagnetic in r²SCAN, unlike the real metal; the moments lower that metal by about 8 meV per Sr atom), distorted δ-Pu (not its usual form, antiferromagnetic in r²SCAN, unlike the real metal) and O₂ molecules.", "Our list of phases has no other structure of this formula, so none was compared.", "A partly filled 5f shell has several states in r²SCAN, and a calculation can end in one that is up to 0.1 eV per atom above the lowest, with another gap and another ranking of the magnetic orders.", "The moments on plutonium are the spins alone, without the orbital moment, which opposes the spin and is usually as large or larger. The real moments on plutonium, and their order, may be quite different, or they may vanish.", "Plutonium has no stable isotope, so this crystal is radioactive.", "Its two gaps alone don't show whether spin–orbit coupling has inverted the bands.", "With spin–orbit coupling a gap in r²SCAN is usually too narrow, unless the bands are inverted, so it needn't be nearer the real one than the gap without.", "r²SCAN can choose the wrong magnetic order, or give one to a crystal that really has none."], "structure": {"cell": {"a": 8.609}, "sites": [["K", "8c", 0.25, 0.25, 0.25], ["Sr", "2a", 0, 0, 0], ["Pu", "6b", 0, 0.5, 0.5], ["O", "12d", 0.25, 0, 0.5], ["O", "12e", 0.2802, 0, 0]], "relaxed_in": "r²SCAN", "before_relaxation": {"source": "a calculated one from the Alexandria database", "space_group": "Im-3m", "cell": {"a": 8.693}, "sites": [["K", "8c", 0.25, 0.25, 0.25], ["Sr", "2a", 0, 0, 0], ["Pu", "6b", 0, 0.5, 0.5], ["O", "12d", 0.25, 0, 0.5], ["O", "12e", 0.2793, 0, 0]]}}, "values": {"formation_energy_eV_per_atom": -2.644, "energy_above_hull_meV_per_atom": 0, "cohesive_energy_eV_per_atom": 5.09, "band_gap_eV": 0.42, "density_g_per_cm3": 6.08, "volume_Å3_per_atom": 15.95, "magnetic_order": "ferromagnetic", "kind_of_order_is_decided_in_this_method": true, "net_moment_μB_per_formula_unit": 6.0, "formation_energy_with_spin_orbit_eV_per_atom": -2.714, "band_gap_with_spin_orbit_eV": 0.16, "dimensions_of_bonding": 3, "is_polar": false, "nearest_neighbours_Å": {"Pu–O": 1.89, "Sr–O": 2.41, "K–O": 3.04}, "neighbours": {"K": "12 O (6 at 3.04 and 6 at 3.05 Å) [KO₁₂ cuboctahedron]", "Sr": "6 O at 2.41 Å [SrO₆ octahedron]", "Pu": "6 O (2 at 1.89 and 4 at 2.15 Å, the nearest two 180° apart) [PuO₆ octahedron, uneven bonds]", "O1": "2 Pu at 2.15 Å (180° apart) and 4 K at 3.04 Å", "O2": "1 Pu at 1.89 Å, 1 Sr at 2.41 Å and 4 K at 3.05 Å"}, "shortest_distances_of_other_pairs_Å": {"K–Sr": 3.73, "K–Pu": 3.73}, "lowest_mixture_of_other_formulas": [{"formula": "K2PuO4", "space_group": "I4/mmm", "share_of_atoms": 0.525, "formation_energy_eV_per_atom": -2.475, "structure_is_from": "the Materials Project"}, {"formula": "K2Pu2O7", "space_group": "P-1", "share_of_atoms": 0.275, "formation_energy_eV_per_atom": -2.639, "structure_is_by_analogy": true}, {"formula": "Sr2PuO5", "space_group": "P2_1/c", "share_of_atoms": 0.2, "formation_energy_eV_per_atom": -3.071, "structure_is_by_analogy": true}], "energy_above_that_mixture_meV_per_atom": -4}, "notes_on_the_results": {"notes": ["Through its 6 O, Sr shares corners with 6 Pu. Through its 6 O, Pu shares corners with 2 Sr and 4 Pu (Pu–O–Pu 180°). That count leaves out K.", "The relaxed crystal is itself among the listed phases, one built by analogy with a form of K₄SrU₃O₁₂.", "Whether the band gap is direct is left open, since the calculated cell is nearly 4 copies of a smaller one, whose bands it folds together. r²SCAN puts the filled 5f levels of plutonium too high and the empty ones too low, so the real gap may be much wider than r²SCAN's, as it was by 1.5 to 2 eV in our tests of three dioxides."]}, "run_times": {"relaxation_and_ground_state": ["The learned potential PET-OMat, first guess at the structure, which DFT may not use (20 atoms): 10 s on 4 vCPUs (AMD EPYC).", "r²SCAN single point, 5 runs (20 atoms): from 23 s (4×4×4 k-mesh, light settings) to 89 s (5×5×5 k-mesh, spin-polarised) on 4 vCPUs (Intel Xeon), summing to 4.1 min.", "r²SCAN single point, 14 runs (spin-polarised): from 17 s (20 atoms, 3×3×3 k-mesh) to 3.7 min (80 atoms, 64 k-points) on 16 vCPUs (Intel Xeon), summing to 18 min.", "r²SCAN relaxation (20 atoms, 4×4×4 k-mesh, spin-polarised, 5 steps): 37 s on 16 vCPUs (Intel Xeon).", "r²SCAN single point with band energies, 2 runs (20 atoms, 256 k-points, spin-polarised): 39 s (bands at 40 k-points) and 62 s (bands at 32 k-points) on 16 vCPUs (Intel Xeon).", "r²SCAN single point with band energies (20 atoms, 32 k-points, bands at 13 k-points, spin-polarised): 52 s on 4 vCPUs (Intel Xeon).", "r²SCAN+SOC single point with band energies, 2 runs (20 atoms, 32 k-points): 2.9 min (bands at 13 k-points) and 7.9 min (with a search for the band edges over many further k-points) on 16 vCPUs (Intel Xeon).", "Together these used 8.7 vCPU-hours."]}}